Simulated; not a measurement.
{"series": "infrared bands: recombinative desorption, as the crystal changes (reaction: Cl* + H* → HCl(g); face: (001)-2×1; cover of the other sites: none; site: the two atoms of one dimer)", "what_changes": "the crystal", "about": "These values are gathered from the members' own records, and the series may have further members that aren't given here. A pair of members is compared in the methods that have both. The methods disagree on it if two put it in opposite orders, each by more than any stated margin, and it's otherwise too close to tell if one is within that margin. Signs are counted likewise. A percentage is null where the mean size is within the margin. Agreement between methods doesn't show that they're right.", "quantities": [{"quantity": "the harmonic wavenumber of the mean A–H stretch of AH, before the step, in cm⁻¹", "methods_and_checks": ["Plane-wave PAW DFT on slabs in VASP 6.6.1, with each method's force constants at its own minimum, for the atoms around the named group alone. In the quantity's name, M stands for an added group's central atom, A for one of the face's own atoms other than C, N, O or a chalcogen, and Hal for a halogen. A mean is over r²SCAN+rVV10's modes of that motion, by our code's assignment, whatever their phase or intensity, so neither it nor a highest mode need be where a member's band peaks. The other methods' modes are matched to those. Anharmonicity, which these values lack, lowers a stretch of H by about 4%, or more if it's hydrogen-bonded. Against 31 measured bands of groups on semiconductors, r²SCAN+rVV10's wavenumbers (with anharmonicity for stretches of H, and otherwise harmonic) are a median 0.6% off, or 12 cm⁻¹, with 12 too high. 30 are within 6%, and the worst is 7% off. Of 23 differences of 20 cm⁻¹ or more between like bands, 23 have the right sign, and their median error is 30%. That passed our marks, which were a median of 2.5%, nine in ten within 6%, four signs in five, and differences to 50%."], "members": [{"member": "Si, at the two atoms of one dimer (Si–Cl and Si–H)", "note": "Here it's the mean Si–H stretch of SiH on three Si.", "r²SCAN+rVV10": 2173.0, "rev-vdW-DF2": 2096.0, "PBEsol": 2107.0}, {"member": "Si₀.₇₅Ge₀.₂₅, at the two atoms of one dimer (Si–Cl and Si–H)", "note": "Here it's the mean Si–H stretch of SiH on three Si.", "r²SCAN+rVV10": 2174.0, "rev-vdW-DF2": 2096.0, "PBEsol": 2107.0}], "agreement": {"margin": 10.0, "all methods": {"on_each_member's_sign": {"agree": 2, "disagree": 0}, "on_each_pair's_order": {"agree": 0, "disagree": 0, "too_close_to_tell": 1}}, "rev-vdW-DF2 against r²SCAN+rVV10": {"on_each_member's_sign": {"agree": 2, "disagree": 0}, "on_each_pair's_order": {"agree": 0, "disagree": 0, "too_close_to_tell": 1}, "mean_difference": -77.5, "mean_absolute_difference_as_percent_of_the_mean_size": 3.6, "mean_absolute_difference_in_changes_between_members_as_percent_of_their_mean_size": null}, "PBEsol against r²SCAN+rVV10": {"on_each_member's_sign": {"agree": 2, "disagree": 0}, "on_each_pair's_order": {"agree": 0, "disagree": 0, "too_close_to_tell": 1}, "mean_difference": -66.5, "mean_absolute_difference_as_percent_of_the_mean_size": 3.1, "mean_absolute_difference_in_changes_between_members_as_percent_of_their_mean_size": null}}}, {"quantity": "the harmonic wavenumber of the highest heavy-atom stretch of Hal on A, before the step, in cm⁻¹", "methods_and_checks": ["Plane-wave PAW DFT on slabs in VASP 6.6.1, with each method's force constants at its own minimum, for the atoms around the named group alone. In the quantity's name, M stands for an added group's central atom, A for one of the face's own atoms other than C, N, O or a chalcogen, and Hal for a halogen. A mean is over r²SCAN+rVV10's modes of that motion, by our code's assignment, whatever their phase or intensity, so neither it nor a highest mode need be where a member's band peaks. The other methods' modes are matched to those. Anharmonicity, which these values lack, lowers a stretch of H by about 4%, or more if it's hydrogen-bonded. Against 31 measured bands of groups on semiconductors, r²SCAN+rVV10's wavenumbers (with anharmonicity for stretches of H, and otherwise harmonic) are a median 0.6% off, or 12 cm⁻¹, with 12 too high. 30 are within 6%, and the worst is 7% off. Of 23 differences of 20 cm⁻¹ or more between like bands, 23 have the right sign, and their median error is 30%. That passed our marks, which were a median of 2.5%, nine in ten within 6%, four signs in five, and differences to 50%."], "members": [{"member": "Si, at the two atoms of one dimer (Si–Cl and Si–H)", "note": "Here it's the highest heavy-atom stretch of Cl on Si.", "r²SCAN+rVV10": 522.0, "rev-vdW-DF2": 496.0, "PBEsol": 509.0}, {"member": "Si₀.₇₅Ge₀.₂₅, at the two atoms of one dimer (Si–Cl and Si–H)", "note": "Here it's the highest heavy-atom stretch of Cl on Si.", "r²SCAN+rVV10": 521.0, "rev-vdW-DF2": 492.0, "PBEsol": 507.0}], "agreement": {"margin": 10.0, "all methods": {"on_each_member's_sign": {"agree": 2, "disagree": 0}, "on_each_pair's_order": {"agree": 0, "disagree": 0, "too_close_to_tell": 1}}, "rev-vdW-DF2 against r²SCAN+rVV10": {"on_each_member's_sign": {"agree": 2, "disagree": 0}, "on_each_pair's_order": {"agree": 0, "disagree": 0, "too_close_to_tell": 1}, "mean_difference": -27.5, "mean_absolute_difference_as_percent_of_the_mean_size": 5.3, "mean_absolute_difference_in_changes_between_members_as_percent_of_their_mean_size": null}, "PBEsol against r²SCAN+rVV10": {"on_each_member's_sign": {"agree": 2, "disagree": 0}, "on_each_pair's_order": {"agree": 0, "disagree": 0, "too_close_to_tell": 1}, "mean_difference": -13.5, "mean_absolute_difference_as_percent_of_the_mean_size": 2.6, "mean_absolute_difference_in_changes_between_members_as_percent_of_their_mean_size": null}}}]}